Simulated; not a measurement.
{"formula": "Pt8Cu2Sb", "space_group": "C2/m", "property": "orbital make-up of the electronic states", "method": {"name": "r²SCAN, with Löwdin's projections of the states", "program": "our DFT code", "known_error": "In our tests on 61 crystals, our DFT code and VASP agreed within 0.05 eV on a centre and 1 point on a share nine times in ten, but another choice of orbitals often changes a share by 10 to 60% of itself, and typically moves a centre by 0.1 eV, or by 0.3 for an early metal's d and 0.7 for a metal's p."}, "notes": ["Our DFT code projects the states on free atoms' orbitals, made orthogonal by Löwdin's method, and our own script averages over energy, so counts and shares are approximate.", "A shell's centre is the mean energy of the middle 80% of its filled states, over all its element's atoms, and its marks are the means around their 10% and 90% points. Its count includes its share of the bonds, so a formally empty shell has one too.", "Energies are from the Fermi level, and states are counted down to −12 eV, or −17 for Sb 5s and Sb 5p. A shell may have gaps between its marks, so its centre is a mean and needn't be a level. Weight in a distant band can pull a mark far out, and the centre too.", "Densities of states are of both spins, and are converged to about 5%, except beside narrow peaks and in dips. Those at the Fermi level are averaged over about 0.1 eV, so beside a steep edge they take in its tail.", "The rest of the states lies in shells that aren't named, such as most elements' outer s, or in no orbital, as between the atoms. Most metals' empty p shells aren't projected on, so their neighbours' counts and shares take in part of that weight.", "These states are calculated without spin–orbit coupling, which would split Pt 5d and Sb 5p."], "structure": {"cell": {"a": 14.043, "b": 4.011, "c": 6.122, "beta": 104.91}, "sites": [["Pt", "4i", 0.0958, 0, 0.4559], ["Pt", "4i", 0.1824, 0, 0.919], ["Pt", "4i", 0.3536, 0, 0.7954], ["Pt", "4i", 0.4505, 0, 0.2735], ["Cu", "4i", 0.2732, 0, 0.3625], ["Sb", "2a", 0, 0, 0]], "relaxed_in": "r²SCAN", "starting_structure": "a calculated one from the Alexandria database"}, "values": {"filled_shells": {"Pt 5d": {"electrons_per_atom": 9.0, "centre_eV": -3.34, "lower_mark_eV": -5.9, "upper_mark_eV": -0.8}, "Cu 3d": {"electrons_per_atom": 9.7, "centre_eV": -2.34, "lower_mark_eV": -4.1, "upper_mark_eV": -1.0}, "Sb 5s": {"electrons_per_atom": 1.6, "centre_eV": -10.85, "lower_mark_eV": -12.4, "upper_mark_eV": -3.0}, "Sb 5p": {"electrons_per_atom": 3.1, "centre_eV": -5.76, "lower_mark_eV": -8.1, "upper_mark_eV": -1.9}}, "states_at_the_fermi_level_per_eV_per_atom": 0.79, "mean_states_per_eV_per_atom_in_ranges_from_the_fermi_level": {"−1.5 to 0 eV": 1.24, "−0.3 to 0 eV": 0.75, "0 to 0.3 eV": 0.63, "0 to 1.5 eV": 0.44}, "shares_at_the_fermi_level_percent": {"Pt 5d": 84, "Cu 3d": 5, "Sb 5p": 3, "Sb 5s": 1, "the rest": 7}, "states_at_the_fermi_level_per_eV_per_atom_of_its_element": {"Pt 5d": 0.91, "Cu 3d": 0.22, "Sb 5s": 0.11, "Sb 5p": 0.25}}, "ground_state": {"method": "r²SCAN", "program": "our DFT code", "energy_above_hull_meV_per_atom": 80, "magnetic_order": "none"}, "notes_on_the_results": {"notes": ["Within 1.5 eV of the Fermi level the density of states, per eV and atom and averaged over about 0.1 eV, is highest (1.56) at −1.35 eV. Within 1.5 eV of the Fermi level it is lowest (0.25) at the upper end of that range."]}, "run_times": {"this_property": ["Our DFT code, r²SCAN single point with density of states (11 atoms, 486 k-points, 3,179-point k-mesh for the density of states): 52 s on 16 vCPUs (AMD EPYC)."]}}